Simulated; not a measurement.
{"property": "adsorption energy", "adsorbate": "AlMe3", "adsorbate_name": "trimethylaluminium", "adsorbate_formula": "C3H9Al", "surface": "bare Mo(110)", "series": ["Adsorption of the methylaluminium chlorides on bare Mo(110), changing the number of Cl", "Adsorption of compounds of Al on bare Mo(110), changing the ligands", "Adsorption of the compounds MMe3 on bare Mo(110), changing the central atom M", "Adsorption of AlMe3 on the close-packed faces of bare metals, changing the metal", "Adsorption of AlMe3 on the metals, nitrides and oxides that meet in selective deposition, changing the surface"], "definition": "The energy of the slab with one adsorbate, less those of the relaxed clean slab and the free adsorbate, so that a negative one means binding. It has no zero-point, thermal or spin–orbit term.", "method": "Plane-wave PAW DFT, with a dipole correction and Gaussian smearing of 0.2 eV, extrapolated to none. r²SCAN+rVV10 relaxed the slabs at a cutoff of 570 eV with a Γ-centred 3×3 mesh. rev-vdW-DF2 and vdW-DF2 each relaxed the lowest structure and its references again, with no search of its own (so a looser form may be lower in it) and with the slab scaled to its own lattice, at 510 eV (570 for vdW-DF2). The free adsorbate is in a box, at Γ with 0.01 eV of smearing, relaxed from a conformer that the learned potential OrbMol chose. The DFT code's cutoffs are the middle of a smooth edge, and its single points have its search for lower electronic states. The slab's runs have no spin.", "slab": "The slab was cut from the bulk crystal, with 4 atomic layers. The lowest 2 are held at the bulk's places. Its cell has 64 Mo, and one adsorbate on one side, which is 0.89 per nm².", "search": "The learned potential PET-MAD with D3 and another learned potential proposed poses from 240 starts and 72 further moves. DFT took a few steps in 11 trials, and went on to relax 5. The search was for the whole molecule, and didn't look for its reactions, whose products may lie much lower. Starts were put in contact, so a barrier may lie between the gas and a structure here.", "known_errors": "Against 16 measured energies of NH₃ and small organic molecules on Cu, Ag, Au and Pt, r²SCAN+rVV10 failed our check. It missed them by 0.22 eV on average (31% of their mean), always binding too strongly, and changes between like cases by 0.22 eV (42%). The other methods' errors in the energies were 11% in rev-vdW-DF2, 34% in vdW-DF2 and 55% in RPBE (4 cases). None of those adsorbates had Al. Against the RPA on its own structures, on Cu, Ru, Mo and TiN, r²SCAN+rVV10 bound molecules more strongly by 0.42 eV on average (44%, in 38 cases), and atoms and radicals by 0.45 eV (12%, in 17). rev-vdW-DF2 did so by 21% and 13%. In 70 random cases, two searches that were at least as thorough as this one differed by over 0.05 eV in five (by up to 1.2 eV, or about 50%), and in a sixth only one of them found a minimum with the molecule whole. So a lower structure is missed in a few per cent or more. In 25 cases, 1.3 to 2 times the area moved the energy by 0.02 eV on average (1%), and 0.19 at most. On ten metallic faces two more held layers moved CO's and O's energies by 0.06 eV on average (2%), and by 0.13 at most.", "notes": ["The energies count from a single molecule, but its vapour can be largely dimers or larger clusters, from which it would bind less strongly."], "adsorption_energy_eV": {"r²SCAN+rVV10": -2.15, "rev-vdW-DF2": -1.86, "vdW-DF2": -0.84}, "agreement": "The 3 functionals agree on the sign. They span 1.31 eV, or 61% of r²SCAN+rVV10's value.", "the_same_from_half_of_Al2Me6_eV": {"r²SCAN+rVV10": -1.59, "rev-vdW-DF2": -1.41, "vdW-DF2": -0.62}, "lower_product_from_another_start": {"about": "So in r²SCAN+rVV10 the whole adsorbate is at best metastable. The barrier to this wasn't calculated and may be high, and other products may lie lower.", "binding": "It is split into C2H6Al (bonded to the surface's Mo) and CH3 (bonded to the surface's Mo). Within the adsorbate 1 Al–C bond opened.", "energy_from_the_same_zero_eV": {"r²SCAN+rVV10": -2.64, "rev-vdW-DF2": -2.35, "vdW-DF2": -1.13}}, "log10_of_the_desorption_rate_per_s": {"about": "Only an estimate, which takes the binding energy for the barrier. Its prefactor of 1e16 per second is assumed, and could be off by two or three powers of ten. Each 0.1 eV of error in the energy is about another, and r²SCAN+rVV10 mostly binds too strongly, so the true rate is probably higher, and may lie outside the range. A reaction may come first.", "150 °C": {"r²SCAN+rVV10": -10, "range_over_the_functionals": [-10, 6]}, "300 °C": {"r²SCAN+rVV10": -3, "range_over_the_functionals": [-3, 9]}}, "in_r²SCAN+rVV10": {"geometry": {"about": "A bond here is a distance within 0.4 Å of the sum of two covalent radii, or 0.3 Å with H.", "binding": "Its Al is bonded to 3 Mo of the surface; 3 of its C are each bonded to 1 Mo of the surface.", "bonds_to_the_surface": {"adsorbate Al (which had bonds to 3 C) to surface Mo": {"ang": [2.7, 2.73, 2.73], "bond_index_ICOBI": [0.26, 0.26, 0.26]}, "adsorbate C (which had bonds to 1 Al and 3 H) to surface Mo": {"ang": [2.56, 2.64, 2.64], "bond_index_ICOBI": [0.19, 0.16, 0.16]}}, "height_of_its_lowest_Al_over_the_outermost_Mo_ang": 2.19, "its_most_changed_bonds_free_and_adsorbed_ang": {"Al–C": [[1.953, 2.017], [1.953, 2.002], [1.953, 2.002]], "C–H": [[1.092, 1.126], [1.095, 1.12], [1.095, 1.12], [1.092, 1.095]]}, "angles_free_and_adsorbed_deg": {"at its bonded Al": [[120.0, 120.0, 120.0], [113.1, 113.3, 116.7]]}, "largest_move_in_the_slab_but_for_H_ang": {"Mo": 0.11}, "shortest_distance_to_its_periodic_images_ang": 6.12}, "parts_of_the_energy_eV": {"straining_the_slab": 0.2, "straining_the_adsorbate": 0.58, "between_its_periodic_images_without_the_slab": 0.0, "joining_the_two_in_those_shapes": -2.93}, "rVV10's_term_within_the_whole_eV": -0.56, "bader_charges_e": {"warning": "Some basins in these runs were ill defined or lay off the nuclei, so these charges are less sure than usual.", "net_on_the_adsorbate's_atoms": -0.09, "at_its_closest_bonds_before_and_after": {"adsorbate Al (which had bonds to 3 C)": [2.35, 2.24], "adsorbate C (which had bonds to 1 Al and 3 H)": [-0.75, -0.76], "surface Mo": [-0.07, -0.09]}}, "dipole_of_the_free_adsorbate_debye": 0.0, "work_function_clean_and_covered_eV": [4.74, 4.04], "d_band_centre_of_the_clean_site_from_the_fermi_level_eV": {"Mo": -0.22}, "other_relaxed_structures": [{"binding": "Its Al is bonded to 3 Mo of the surface; 2 of its C are each bonded to 1 Mo of the surface.", "closest_bonds": ["adsorbate Al (which had bonds to 3 C) to surface Mo, 2.77 Å", "adsorbate Al (which had bonds to 3 C) to surface Mo, 2.79 Å"], "energy_from_the_same_zero_eV": -2.08}, {"binding": "Its Al is bonded to 3 Mo of the surface; 3 of its C are each bonded to 1 Mo of the surface.", "closest_bonds": ["adsorbate Al (which had bonds to 3 C) to surface Mo, 2.64 Å", "adsorbate Al (which had bonds to 3 C) to surface Mo, 2.70 Å"], "energy_from_the_same_zero_eV": -2.08}], "structure": {"about": "In Å, from the slab's nearest atom, with z along the outward normal.", "cell_ang": [[10.891, 0.0, 0.0], [-3.63, 10.268, 0.0], [0.0, 0.0, 28.0]], "adsorbate": ["Al -1.38 0.98 2.10", "C -3.12 0.12 2.61", "H -2.87 -0.68 3.31", "H -3.84 -0.39 1.92", "H -3.72 0.88 3.11", "C -1.15 2.90 2.61", "H -2.07 3.22 3.11", "H -0.91 3.75 1.92", "H -0.31 2.93 3.32", "C 0.22 -0.16 2.55", "H -0.15 -1.00 3.15", "H 0.94 -0.67 1.84", "H 0.89 0.46 3.15"], "nearest_atoms_of_the_slab": ["Mo 0.00 0.00 0.00", "Mo -0.93 2.64 -0.01", "Mo -2.80 -0.01 -0.01", "Mo -5.52 0.03 -0.11", "Mo -1.87 5.19 -0.11", "Mo 0.88 -2.57 -0.12", "Mo 2.71 0.03 -0.12", "Mo 0.88 5.17 -0.11", "Mo -4.59 -2.55 -0.11", "Mo 1.80 2.61 -0.11", "Mo -1.86 -2.57 -0.11", "Mo -3.70 2.61 -0.13", "Mo 3.59 -2.54 -0.10"]}}, "as_the_other_functionals_relaxed_it": {"rev-vdW-DF2": {"lattice_longer_by_percent": 0.1, "bond_from_its_Al_to_Mo_ang": 2.7}, "vdW-DF2": {"lattice_longer_by_percent": 2.7, "binding": "Its Al is bonded to 3 Mo of the surface, in a hollow with no atom of the next layer beneath it.", "bond_from_its_Al_to_Mo_ang": 2.82}}, "orbital_levels_from_the_vacuum_eV": {"about": "An empty level within 1.2 eV of the vacuum is left out.", "r²SCAN+rVV10": {"free_adsorbate": {"highest_filled": -6.51}}}, "runs_below": "They are those on the slab with its adsorbate, and any that ran out of memory. The references' had like inputs, and are left out with their warnings. The first steps were stopped after six on purpose, which the DFT code can call a failure.", "run_times": ["relaxations with a learned potential, and not DFT, 2 runs (77 atoms): 2 to 28 s each on one shared H100.", "anneals by molecular dynamics, and relaxations with a learned potential, and not DFT (77 atoms): 37 s on one shared H100.", "search for poses with the learned potential PET-MAD-S 1.6.0 and D3 (77 atoms): 831 s on 16 vCPUs (AMD EPYC).", "r²SCAN+rVV10 first steps from several poses in the DFT code, 4 runs (77 atoms): 491 to 1,289 s each on 8 vCPUs (AMD EPYC).", "r²SCAN+rVV10 relaxation, 4 runs (77 atoms): 123 to 1,432 s each on 8 vCPUs (AMD EPYC).", "run in the DFT code that needed more memory, 3 runs: 50 to 355 s each on 8 vCPUs (AMD EPYC).", "r²SCAN+rVV10 single point (77 atoms): 308 s on 16 vCPUs (AMD EPYC).", "r²SCAN+rVV10 single point, 3 runs (77 atoms): 279 to 333 s each on 8 vCPUs (AMD EPYC).", "rev-vdW-DF2 relaxation, 2 runs (77 atoms): 162 to 250 s each on 8 vCPUs (AMD EPYC).", "rev-vdW-DF2 single point, 2 runs (77 atoms): 89 to 92 s each on 8 vCPUs (AMD EPYC).", "vdW-DF2 relaxation, 2 runs (77 atoms): 254 to 835 s each on 8 vCPUs (AMD EPYC).", "vdW-DF2 single point, 2 runs (77 atoms): 54 to 74 s each on 16 vCPUs (AMD EPYC)."]}